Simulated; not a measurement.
{"formula": "Li2AgTcF8", "space_group": "Cmmm", "property": "band gap", "method": {"name": "HSE06, without phonons or spin–orbit coupling", "program": "dft", "known_error": "In our one test on a magnet of a 4d or 5d metal HSE06's gap was about 2 eV wider than the measured one, and in 44 magnetic insulators of 3d metals it missed by 0.7 eV on average."}, "notes": ["Whether the gap is direct is judged in the zone of the magnetic cell, which is twice as large as the crystal's primitive cell and folds its bands.", "The remaining notes are on the crystal's structure and ground state.", "r²SCAN can choose the wrong magnetic order, or give one to a crystal that really has none."], "structure": {"cell": {"a": 6.537, "b": 6.552, "c": 6.775}, "sites": [["Li", "4k", 0, 0, 0.2315], ["Ag", "2b", 0.5, 0, 0], ["Tc", "2c", 0.5, 0, 0.5], ["F", "4i", 0, 0.1896, 0], ["F", "4j", 0, 0.2062, 0.5], ["F", "8o", 0.2999, 0, 0.2889]], "relaxed_in": "r²SCAN", "starting_structure": "a calculated one from the Alexandria database"}, "values": {"band_gap_eV": 2.19, "gap_type": "indirect, but nearly direct", "least_direct_gap_eV": 2.21}, "ground_state": {"method": "r²SCAN", "program": "dft", "energy_above_hull_meV_per_atom": 36, "band_gap_eV": 0.68, "magnetic_order": "antiferromagnetic"}, "run_times": {"this_property": ["HSE06 single point with band energies (24 atoms, 30 k-points, bands at 8 k-points, spin-polarised): 59 s on 16 vCPUs (Intel Xeon)."]}}